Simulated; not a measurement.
{"formula": "Rh3Te8", "space_group": "R-3", "property": "relaxed structure and formation energy", "method": {"name": "r²SCAN+rVV10", "program": "dft", "known_error": "On compounds with a large volume per atom in our tests, it missed measured formation enthalpies by 0.06 eV per atom and volumes by 1.7% on average. Its competing phases and elements may have used any of our builds. Put on one zero, their energies agreed within 0.13 meV per atom in nine of ten, but about one magnetic run in fifty ended in another state."}, "notes": ["A learned potential took the relaxation's first steps, and DFT finished it. No distortion of lower symmetry was looked for, except any that an order of spins or orbitals brings, so the crystal may be unstable against one.", "The values with spin–orbit coupling rest on a further run, with no atom moved. All the others leave it out.", "The hull is built from a list of measured and predicted phases of these elements, in the same method. Most of those were relaxed by a learned potential and then loosely by DFT, which in a few left the potential's cell as it was.", "In our tests the cohesive energies of 22 transition metals missed by 0.4 eV per atom on average, and a compound carries its elements' errors in proportion.", "The states at the Fermi level are averaged over about 0.1 eV.", "A label such as Te1 counts that element's sites, in the structure's order.", "The formation energy is relative to fcc Rh and trigonal Te."], "values": {"formation_energy_eV_per_atom": -0.411, "energy_above_hull_meV_per_atom": 0, "cohesive_energy_eV_per_atom": 3.82, "band_gap_eV": 0.0, "states_at_fermi_level_per_eV_per_atom": 0.3, "unenhanced_sommerfeld_coefficient_mJ_per_K2_per_mol_of_atoms": 0.71, "density_g_per_cm3": 8.19, "volume_Å3_per_atom": 24.51, "magnetic_order": "none", "formation_energy_with_spin_orbit_eV_per_atom": -0.403, "band_gap_with_spin_orbit_eV": 0.0, "states_at_fermi_level_with_spin_orbit_per_eV_per_atom": 0.31, "dimensions_of_bonding": 3, "is_polar": false, "nearest_neighbours_Å": {"Rh–Te": 2.66}, "neighbours": {"Rh": "6 Te (2 at 2.66, 2 at 2.67 and 2 at 2.68 Å) [RhTe₆ octahedron, angles 84 to 96°]", "Te1": "3 Rh at 2.68 Å and 1 Te at 2.89 Å", "Te2": "2 Rh at 2.66 and 2.67 Å and 1 Te at 2.84 Å"}, "lowest_mixture_of_other_formulas": [{"formula": "RhTe2", "space_group": "C2/m", "share_of_atoms": 0.818, "formation_energy_eV_per_atom": -0.479, "structure_is_by_analogy": true}, {"formula": "Te", "share_of_atoms": 0.182}], "energy_above_that_mixture_meV_per_atom": -19}, "structure": {"cell": {"a": 9.197, "c": 11.039}, "sites": [["Rh", "9d", 0.5, 0, 0.5], ["Te", "6c", 0, 0, 0.131], ["Te", "18f", -0.0009, 0.2509, 0.3773]], "relaxed_in": "r²SCAN+rVV10", "before_relaxation": {"source": "a calculated one from the Materials Project", "space_group": "R-3", "cell": {"a": 9.268, "c": 11.092}, "sites": [["Rh", "9d", 0.5, 0, 0.5], ["Te", "6c", 0, 0, 0.1304], ["Te", "18f", 0, 0.2531, 0.3762]]}}, "notes_on_the_results": {"notes": ["Through its 6 Te, Rh shares corners with 8 Rh (Rh–Te–Rh 117 to 118°).", "The RhTe₂ in the mixture lies 24 meV per atom below a measured form, which is in space group Pa-3 (COD 4124648).", "Another structure of this formula, one built by analogy with a form of Rh₃Se₈, in space group P2_1/c, lies 5 meV per atom above the crystal, which counts as a tie, and has nearly the same volume.", "The relaxed crystal is itself among the listed phases, one from the Materials Project, and the Materials Project or the COD lists a sample in its space group.", "No lower state came from starting with parallel or opposed spins."]}, "run_times": {"relaxation_and_ground_state": ["r²SCAN+rVV10 single point, 2 runs (11 atoms): 10 s (128 k-points, light settings) and 12 s (32 k-points, spin-polarised) on 4 vCPUs (AMD EPYC).", "r²SCAN+rVV10 single point, 7 runs: from 8 s (11 atoms, 128 k-points, spin-polarised, light settings) to 21 s (22 atoms, 4×4×4 k-mesh, spin-polarised, light settings) on 16 vCPUs, summing to 83 s.", "r²SCAN+rVV10 relaxation (11 atoms, 128 k-points, 5 steps): 9 s on 16 vCPUs (AMD EPYC).", "r²SCAN+rVV10 single point with band energies (11 atoms, 196 k-points, bands at 148 k-points): 14 s on 16 vCPUs (AMD EPYC).", "r²SCAN+rVV10 single point with density of states (11 atoms, 81 k-points, 648-point k-mesh for the density of states): 10 s on 16 vCPUs (AMD EPYC).", "r²SCAN+rVV10+SOC single point with density of states (11 atoms, 81 k-points, 648-point k-mesh for the density of states): 28 s on 16 vCPUs (AMD EPYC).", "Together these used 40 vCPU-minutes."]}}